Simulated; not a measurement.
{"formula": "Cs2PbMgI6", "space_group": "Fm-3m", "property": "refractive index and optical absorption", "method": {"name": "r²SCAN+rVV10 by independent particles, moved to HSE06's gap, without excitons, local fields, phonons or spin–orbit coupling", "program": "dft", "known_error": "In our tests on 54 crystals with direct gaps over 1.2 eV, it missed the refractive index measured below the gap by 3% on average, while Abbe numbers were about a quarter too high, and absorption near the edge was often only half the measured."}, "notes": ["If p, d or f levels of Pb and I form a band edge, spin–orbit coupling mixes them, which can brighten a weak or forbidden transition, though not one that parity forbids.", "The onsets share the error of HSE06's gap. In our tests on ten halides of Tl or Pb, HSE06 without spin–orbit coupling missed the measured gap by 0.3 eV on average, either way.", "In our tests on five halides of Tl or Pb, HSE06's gap with the coupling was 0.4 to 1.0 eV narrower than the measured one.", "The remaining notes are on the crystal's structure and ground state.", "Without spin–orbit coupling, the gap in r²SCAN+rVV10 of a halide of Tl or Pb is typically about 10% too narrow.", "With spin–orbit coupling a gap in r²SCAN+rVV10 is usually too narrow, so it needn't be nearer the real one than the gap without."], "caution": "Some of these results are doubtful; see the notes after them.", "structure": {"cell": {"a": 12.076}, "sites": [["Cs", "8c", 0.25, 0.25, 0.25], ["Pb", "4a", 0, 0, 0], ["Mg", "4b", 0.5, 0.5, 0.5], ["I", "24e", 0.2604, 0, 0]], "relaxed_in": "r²SCAN+rVV10", "starting_structure": "a calculated one from the Alexandria database"}, "values": {"refractive_index_at_long_wavelengths": 2.09, "electronic_permittivity": 4.35, "refractive_index_at_589_nm": 2.21, "abbe_number": 11, "onset_of_direct_absorption_at_1_per_μm_eV": 3.24, "onset_above_band_gap_eV": 0.44, "onset_of_direct_absorption_at_10_per_μm_eV": 3.39, "direct_absorption_at_589_nm_per_μm": 0, "efficiency_of_an_ideal_solar_cell_0.5_μm_thick_by_direct_absorption_percent": 2.2}, "ground_state": {"method": "r²SCAN+rVV10", "program": "dft", "energy_above_hull_meV_per_atom": 49, "magnetic_order": "none"}, "notes_on_the_results": {"notes": ["Every transition is moved up by 0.39 eV, which makes the least direct gap 3.21 eV, as in HSE06. The band gap in HSE06 is 2.80 eV, and without phonons nothing is absorbed between the two.", "The transition across r²SCAN+rVV10's least direct gap, at L, is forbidden or nearly so: its Kane energy 2|p|²/m is under 0.01 eV. The first transition at that point whose mean Kane energy is 1 eV or more lies 0.08 eV higher.", "Up to 10 eV, the mean ε₂, smoothed by 0.1 eV, has 5 peaks, of which the lowest in energy and the most prominent are 4.0 at 3.8 eV, 5.4 at 4.6 eV, 6.5 at 6.9 eV and 4.2 at 9.1 eV.", "Sunlight (AM1.5G) offers 3.1 mA/cm² above the band gap of 2.80 eV, of which a film 500 nm thick on a mirror, with no reflection at its front, absorbs 1.0 by direct transitions. With only the radiative loss of a perfect absorber with that gap, a film's efficiency would be 2.2%. With so indirect a gap a real film also absorbs with a phonon's help, as silicon does, and could be far more efficient.", "Spin–orbit coupling, which is left out, narrows the least direct gap by 0.51 eV, and may move the onsets by as much. The Abbe number would be lower, with the edge so near to blue light. A solar cell's efficiency could be far from this one."]}, "run_times": {"this_property": ["HSE06 single point with band energies (10 atoms, 3×3×3 k-mesh, bands at 3 k-points): 32 s on 16 vCPUs (Intel Xeon).", "r²SCAN+rVV10 single point with independent-particle optics (10 atoms, 4×4×4 k-mesh, 145 bands, k·p interpolation between the k-points): 72 s on 4 vCPUs (Intel Xeon).", "r²SCAN+rVV10 single point with independent-particle optics (10 atoms, 4×4×4 k-mesh, 1 k-point for the optics, 28 empty bands): 38 s on 4 vCPUs (Intel Xeon).", "Together these used 16 vCPU-minutes."]}}